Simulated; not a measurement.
{"conductor": "ScAl (CsCl type)", "space_group": "Pm-3m (221)", "shape": "a free-standing (111) film with both faces ending in Al", "atoms_in_the_bare_cut's_repeat": "Al4Sc3", "nominal_thickness_nm_at_r²SCAN's_lattice": 0.68, "series": ["The (111) films of ScAl (CsCl type) with both faces ending in Al", "Conductors' bare films of about 0.7 nm in thickness"], "about": "The ballistic conductance counts the channels that are open along the current, with the atoms at rest. It's the most that this perfect periodic structure could pass, with ideal contacts, and isn't a resistivity: a real line conducts far less once it's longer than a mean free path, and roughness can scatter its surface's states most.", "method": "Plane-wave PAW DFT in VASP, in r²SCAN, PBEsol and RPBE, at 450 eV, with the datasets Al and Sc_sv, about 15 Å of vacuum and no dipole correction. The structure is r²SCAN's, and in PBEsol and RPBE it's scaled evenly to that method's own bulk volume, without being relaxed again. The self-consistent run, which gives the work function, has a Gaussian smearing of 0.06 eV, and k-points that span 60 Å or more. In its fixed potential we took the bands and their slopes at 512 k-points in r²SCAN, on a mesh that is 4 times as fine near the Fermi level. Our own script then continued each level linearly across its cell of that mesh, found the chemical potential at 300 K, and averaged the number of open channels over the electrons' energies. The bulk's values are calculated likewise, along the same direction. The nominal thickness is that of a layer that holds the conductor's atoms at the bulk's mean volume for an atom. The excess energy is at 0 K, over as much of the bulk crystal as its atoms make, with the rest as Al metal. That is a lower bound, as the conductor may form a richer compound before it can stand beside that element. 1 fΩ m² is 10⁻¹⁵ Ω m², and one quantum is 77.5 µS.", "structure_found_by": "It's a flat cut through the crystal. It keeps r²SCAN's bulk lattice along its plane, in the shortest repeat. PBEsol relaxed all its atoms, both as cut and from a shaken start with no symmetry. The shaken one ended no lower, to within 4 meV, so r²SCAN then relaxed the other. Longer repeats and other packings weren't searched, so it needn't be the lowest form, and a real film might reconstruct or break up. r²SCAN's relaxation has 0.1 eV of smearing, and k-points that span 40 Å or more. With those it also tried a start with parallel moments and one with mixed signs. No moment of 0.1 μB stayed that lowers the cell by 3 meV, so the final runs start with no spin.", "tests": "Our sums gave free electrons' exact conductance within 1% in one, two and three dimensions, but they can miscount at a node or a small gap, usually upwards, unless the mesh there is very fine. Several metals' bulk conductances are within about 1% of those that a second code, our DFT code, gave by another method, and CoSi's and CuAl2's within 3%. A finer mesh moved most tested bulks' by at most about 1%. In seven films, of Cu, Ru, Mo, NiAl, MoP, CoSi and NbAs, a cutoff of 600 eV, 5 Å more vacuum, denser k-points or a finer mesh for the bands moved r²SCAN's conductance by at most 1.1%, its excess energy by 0.4% and its work function by 0.03 eV (0.7%). ", "lab_check": "The conductance hasn't been checked against measurements. The work functions missed our check, on 24 clean faces of ten elements, in films of 1.5 nm or more, against Derry, Kern and Worth's recommended values (as arXiv:1902.07811 quotes them). On average r²SCAN's were 0.28 eV (5.9%) off, PBEsol's 0.20 eV (4.2%) and RPBE's 0.41 eV (8.7%), mostly too low, where our mark was 5%. Their changes between faces were 38 to 43% off, against a mark of 35%, though about 89% had the right sign.", "results": {"r²SCAN": {"ballistic_conductance_along": {"[10-1]": {"in_quanta_of_2e2_over_h_per_nm_of_width": 3.14, "per_area_of_the_cross_section_per_fOhm_m2": 0.357, "the_bulk's_per_fOhm_m2": 0.387, "over_the_bulk's": 0.924, "quanta_with_the_chemical_potential_shifted_by_eV": {"-0.2": 3.93, "-0.1": 2.34, "+0.1": 3.36, "+0.2": 2.59}, "conductivity_over_the_bulk's_if_all_states_had_one_lifetime": 0.619}, "[1-21]": {"in_quanta_of_2e2_over_h_per_nm_of_width": 3.17, "per_area_of_the_cross_section_per_fOhm_m2": 0.361, "the_bulk's_per_fOhm_m2": 0.382, "over_the_bulk's": 0.943, "quanta_with_the_chemical_potential_shifted_by_eV": {"-0.2": 3.77, "-0.1": 2.31, "+0.1": 3.34, "+0.2": 2.6}, "conductivity_over_the_bulk's_if_all_states_had_one_lifetime": 0.619}}, "density_of_states_at_the_chemical_potential_per_eV_and_atom_of_the_conductor": 0.496, "the_bulk's_density_of_states": 0.358, "work_function_eV": 4.75, "excess_energy_eV_per_atom": 0.559, "excess_energy_per_nominal_surface_J_m2": 1.59}, "PBEsol": {"lengths_scaled_by": 0.992, "ballistic_conductance_along": {"[10-1]": {"in_quanta_of_2e2_over_h_per_nm_of_width": 3.51, "per_area_of_the_cross_section_per_fOhm_m2": 0.402, "the_bulk's_per_fOhm_m2": 0.381, "over_the_bulk's": 1.05, "quanta_with_the_chemical_potential_shifted_by_eV": {"-0.2": 5.38, "-0.1": 3.84, "+0.1": 3.37, "+0.2": 2.59}, "conductivity_over_the_bulk's_if_all_states_had_one_lifetime": 0.776}, "[1-21]": {"in_quanta_of_2e2_over_h_per_nm_of_width": 3.5, "per_area_of_the_cross_section_per_fOhm_m2": 0.401, "the_bulk's_per_fOhm_m2": 0.377, "over_the_bulk's": 1.06, "quanta_with_the_chemical_potential_shifted_by_eV": {"-0.2": 5.22, "-0.1": 3.72, "+0.1": 3.35, "+0.2": 2.61}, "conductivity_over_the_bulk's_if_all_states_had_one_lifetime": 0.776}}, "density_of_states_at_the_chemical_potential_per_eV_and_atom_of_the_conductor": 0.593, "the_bulk's_density_of_states": 0.38, "work_function_eV": 4.71, "excess_energy_eV_per_atom": 0.574, "excess_energy_per_nominal_surface_J_m2": 1.66}, "RPBE": {"lengths_scaled_by": 1.011, "ballistic_conductance_along": {"[10-1]": {"in_quanta_of_2e2_over_h_per_nm_of_width": 3.17, "per_area_of_the_cross_section_per_fOhm_m2": 0.357, "the_bulk's_per_fOhm_m2": 0.388, "over_the_bulk's": 0.92, "quanta_with_the_chemical_potential_shifted_by_eV": {"-0.2": 4.39, "-0.1": 2.66, "+0.1": 3.25, "+0.2": 2.46}, "conductivity_over_the_bulk's_if_all_states_had_one_lifetime": 0.623}, "[1-21]": {"in_quanta_of_2e2_over_h_per_nm_of_width": 3.21, "per_area_of_the_cross_section_per_fOhm_m2": 0.36, "the_bulk's_per_fOhm_m2": 0.384, "over_the_bulk's": 0.94, "quanta_with_the_chemical_potential_shifted_by_eV": {"-0.2": 4.22, "-0.1": 2.63, "+0.1": 3.25, "+0.2": 2.48}, "conductivity_over_the_bulk's_if_all_states_had_one_lifetime": 0.623}}, "density_of_states_at_the_chemical_potential_per_eV_and_atom_of_the_conductor": 0.557, "the_bulk's_density_of_states": 0.407, "work_function_eV": 4.53, "excess_energy_eV_per_atom": 0.485, "excess_energy_per_nominal_surface_J_m2": 1.35}}, "agreement_on_the_conductance_per_area": {"[10-1]": {"range_across_methods_as_percent_of_their_mean": 12, "it_is": "above the bulk's in some methods, and below it in others"}, "[1-21]": {"range_across_methods_as_percent_of_their_mean": 11, "it_is": "above the bulk's in some methods, and below it in others"}}, "inside_the_film": {"about": "In r²SCAN. The shares of the conductance along [10-1] weigh each state by its projections on the atoms' spheres, which favour d orbitals.", "layers": 7, "spacings_of_the_top_layers_in_the_bulk_and_here_A": [[0.974, 0.751], [0.974, 0.944], [0.974, 1.104]], "percent_of_the_conductance_by_layer_from_the_top": [["Al", 5.3], ["Sc", 30.7], ["Al", 2.0], ["Sc", 23.8], ["Al", 2.0], ["Sc", 30.8], ["Al", 5.3]]}, "structure_in_r²SCAN": {"repeat_A": [[4.7708, 0.0, 0.0], [2.3854, 4.1317, 0.0]], "currents'_directions": {"[10-1]": [1.0, 0.0, 0.0], "[1-21]": [0.0, -1.0, 0.0]}, "atoms_A": [["Al", 0.0, 0.0, 7.601], ["Sc", 2.385, 1.377, 8.352], ["Al", 4.771, 2.754, 9.296], ["Sc", 0.0, 0.0, 10.4], ["Al", 2.385, 1.377, 11.504], ["Sc", 4.771, 2.754, 12.448], ["Al", 0.0, 0.0, 13.199]]}, "run_times": ["r²SCAN relaxation of a bulk crystal, in VASP, 4 runs (1 to 2 atoms): 12 to 28 s each on 16 vCPUs (AMD EPYC, Intel Xeon).", "r²SCAN bands of a bulk crystal, in VASP (2 atoms): 175 s on 16 vCPUs (Intel Xeon).", "PBEsol relaxation of a bulk crystal, in VASP, 4 runs (1 to 2 atoms): 6 to 12 s each on 16 vCPUs (AMD EPYC, Intel Xeon).", "PBEsol bands of a bulk crystal, in VASP (2 atoms): 83 s on 16 vCPUs (AMD EPYC).", "RPBE relaxation of a bulk crystal, in VASP, 4 runs (1 to 2 atoms): 6 to 14 s each on 16 vCPUs (AMD EPYC, Intel Xeon).", "RPBE bands of a bulk crystal, in VASP (2 atoms): 83 s on 16 vCPUs (Intel Xeon).", "PBEsol relaxation of a film, in VASP, 2 runs (7 atoms): 81 to 231 s each on 16 vCPUs (AMD EPYC, Intel Xeon).", "r²SCAN relaxation of a film, in VASP (7 atoms): 226 s on 16 vCPUs (AMD EPYC).", "r²SCAN single point of a film, in VASP, 2 runs (7 atoms): 150 to 377 s each on 16 vCPUs (AMD EPYC, Intel Xeon).", "r²SCAN bands of a film, in VASP (7 atoms): 2,594 s on 16 vCPUs (AMD EPYC).", "r²SCAN single point of a bulk crystal, in VASP, 2 runs (1 to 2 atoms): 20 to 54 s each on 16 vCPUs (AMD EPYC).", "PBEsol bands of a film, in VASP (7 atoms): 939 s on 16 vCPUs (AMD EPYC).", "PBEsol single point of a bulk crystal, in VASP, 2 runs (1 to 2 atoms): 5 to 31 s each on 16 vCPUs (AMD EPYC).", "RPBE bands of a film, in VASP (7 atoms): 780 s on 16 vCPUs (Intel Xeon).", "RPBE single point of a bulk crystal, in VASP, 2 runs (1 to 2 atoms): 18 to 37 s each on 16 vCPUs (AMD EPYC, Intel Xeon)."]}